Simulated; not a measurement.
{"formula": "HgZnO2", "space_group": "Pna2_1", "property": "refractive index and optical absorption", "method": {"name": "r²SCAN by independent particles, moved to HSE06's gap, without excitons, local fields, phonons or spin–orbit coupling", "program": "dft", "known_error": "In our tests on 54 crystals with direct gaps over 1.2 eV, it missed the refractive index measured below the gap by 3% on average, while Abbe numbers were about a quarter too high, and absorption near the edge was often only half the measured."}, "notes": ["The onsets share the error of HSE06's gap. In our tests on 31 oxides and halides of Zn, Cd, Ga, In, Ge, Sn or Sb, HSE06's gap was nearly always narrower than the measured one, by 0.55 eV on average.", "The remaining notes are on the crystal's structure and ground state.", "The gap of an oxide of Zn, Cd, In or tetravalent Sn in r²SCAN is often half the real one."], "structure": {"cell": {"a": 5.947, "b": 7.031, "c": 6.069}, "sites": [["Hg", "4a", 0.0263, 0.1271, 0], ["Zn", "4a", 0.065, 0.3777, 0.4041], ["O", "4a", 0.017, 0.4057, 0.0816], ["O", "4a", 0.1072, 0.8523, 0.9519]], "relaxed_in": "r²SCAN", "starting_structure": "a calculated one from the Alexandria database"}, "values": {"refractive_index_at_long_wavelengths": 2.05, "electronic_permittivity": 4.2, "refractive_index_at_589_nm": 2.14, "refractive_index_at_589_nm_by_polarisation": {"along a": 2.02, "along b": 2.37, "along c": 2.01}, "birefringence_at_long_wavelengths": 0.316, "birefringence_at_589_nm": 0.363, "abbe_number": 12, "onset_of_direct_absorption_at_1_per_μm_eV": 2.93, "onset_above_band_gap_eV": 0.28, "onset_of_direct_absorption_at_10_per_μm_eV": 3.48, "direct_absorption_at_589_nm_per_μm": 0, "efficiency_of_an_ideal_solar_cell_0.5_μm_thick_by_direct_absorption_percent": 4.8}, "ground_state": {"method": "r²SCAN", "program": "dft", "energy_above_hull_meV_per_atom": 87, "magnetic_order": "none"}, "notes_on_the_results": {"notes": ["Every transition is moved up by 1.24 eV, which makes the least direct gap 2.92 eV, as in HSE06. The band gap in HSE06 is 2.65 eV, and without phonons nothing is absorbed between the two.", "The transition across r²SCAN's least direct gap, at Γ, is allowed: its Kane energy 2|p|²/m is 1.65 eV, as a mean over polarisations (2.6 along a, 0.00 along b and 2.3 along c). That is summed over the 2 transitions within about 0.03 eV of the lowest. Another strong transition lies only 0.09 eV higher, and isn't counted.", "The polarisations' onsets lie close together: their spread, from where one reaches 1 per μm to where all do, is 0.07 eV.", "Up to 10 eV, the mean ε₂, smoothed, has a peak of 3.9 at 7.1 eV.", "Sunlight (AM1.5G) offers 4.5 mA/cm² above the band gap of 2.65 eV, of which a film 500 nm thick on a mirror, with no reflection at its front, absorbs 2.2 by direct transitions. With only the radiative loss of a perfect absorber with that gap, a film's efficiency would be 4.8%.", "The remaining notes are on the crystal's structure and ground state.", "Another structure of this formula, one built by analogy with a form of HgCdO₂, in space group R-3m, lies 29 meV per atom below the crystal."]}, "run_times": {"this_property": ["HSE06 single point with band energies (16 atoms, 64 k-points, bands at 2 k-points): 69 s on 16 vCPUs (AMD EPYC).", "r²SCAN single point with independent-particle optics, 2 runs (16 atoms, 72 k-points): 30 s (1 k-point for the optics, 24 empty bands) and 7.7 min (53 empty bands) on 4 vCPUs (AMD EPYC).", "Together these used 51 vCPU-minutes."]}}